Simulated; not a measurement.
{"formula": "LiV3Co4Sb4", "space_group": "I-42m", "property": "relaxed structure and formation energy", "method": {"name": "r²SCAN", "program": "dft", "known_error": "On compounds other than oxides and halides in our tests, it missed measured formation enthalpies by 0.06 eV per atom and volumes by 1.6% on average. Its competing phases and elements may have used any of our builds. Put on one zero, their energies agreed within 0.13 meV per atom in nine of ten, but about one magnetic run in fifty ended in another state."}, "notes": ["A learned potential took the relaxation's first steps, and DFT finished it. No distortion of lower symmetry was looked for, except any that an order of spins or orbitals brings, so the crystal may be unstable against one.", "The values with spin–orbit coupling rest on a further run, with no atom moved. All the others leave it out.", "The hull is built from a list of measured and predicted phases of these elements, in the same method. Most of those were relaxed by a learned potential and then loosely by DFT, which in a few left the potential's cell as it was.", "In our tests the cohesive energies of 22 transition metals missed by 0.4 eV per atom on average, and a compound carries its elements' errors in proportion.", "A label such as V1 counts that element's sites, in the structure's order.", "Our list of phases has no other structure of this formula, so none was compared.", "r²SCAN puts the magnetic metals Cr, Fe and Co too low in energy beside many of their compounds, so one that has been made can seem unstable, most of all where that element is among its competing phases. In our tests, the formation energies of CoSb, Co₂P, Zr₂Co, HfCo₂, FeGe, FeSi and Cr₃Si lay about 0.1 to 0.2 eV per atom above measured ones, but those of Pt's alloys with Cr or Fe (CrPt₃, FePt, FePt₃ and Fe₃Pt) lay about as far below."], "caution": "Some of these results are doubtful; see the notes after them.", "values": {"formation_energy_eV_per_atom": -0.306, "energy_above_hull_meV_per_atom": 0, "cohesive_energy_eV_per_atom": 4.03, "band_gap_eV": 0.65, "gap_is_direct": false, "least_direct_gap_eV": 1.01, "density_g_per_cm3": 7.68, "volume_Å3_per_atom": 15.89, "magnetic_order": "none", "formation_energy_with_spin_orbit_eV_per_atom": -0.303, "band_gap_with_spin_orbit_eV": 0.64, "least_direct_gap_with_spin_orbit_eV": 1.01, "dimensions_of_bonding": 3, "is_polar": false, "nearest_neighbours_Å": {"V–Co": 2.42, "Co–Sb": 2.43, "Li–Co": 2.65}, "neighbours": {"Li": "4 Co at 2.65 Å and 6 Sb (2 at 2.73 and 4 at 2.88 Å)", "V1": "4 Co at 2.42 Å and 6 Sb (4 at 2.88 and 2 at 3.02 Å)", "V2": "4 Co at 2.46 Å and 6 Sb (2 at 2.87 and 4 at 2.88 Å)", "Co": "3 V (1 at 2.42 and 2 at 2.46 Å), 4 Sb (1 at 2.43, 1 at 2.50 and 2 at 2.54 Å) and 1 Li at 2.65 Å", "Sb1": "4 Co at 2.54 Å, 4 V (2 at 2.87 and 2 at 2.88 Å) and 2 Li at 2.88 Å", "Sb2": "4 Co (2 at 2.43 and 2 at 2.50 Å), 1 Li at 2.73 Å and 5 V (4 at 2.88 and 1 at 3.02 Å)"}, "shortest_distances_of_other_pairs_Å": {"Co–Co": 3.79, "Sb–Sb": 3.97}, "lowest_mixture_of_other_formulas": [{"formula": "V4Co5Sb5", "space_group": "I-4", "share_of_atoms": 0.856, "formation_energy_eV_per_atom": -0.235, "structure_is_from": "OQMD"}, {"formula": "Li3Sb", "space_group": "P6_3/mmc", "share_of_atoms": 0.111, "formation_energy_eV_per_atom": -0.742, "structure_is_from": "the Materials Project"}, {"formula": "Co", "share_of_atoms": 0.022}, {"formula": "VCo", "space_group": "Pm-3m", "share_of_atoms": 0.011, "formation_energy_eV_per_atom": -0.155, "structure_is_from": "the Materials Project"}], "energy_above_that_mixture_meV_per_atom": -20}, "structure": {"cell": {"a": 5.76, "c": 11.497}, "sites": [["Li", "2a", 0, 0, 0], ["V", "2b", 0, 0, 0.5], ["V", "4d", 0, 0.5, 0.25], ["Co", "8i", 0.2326, 0.2326, 0.369], ["Sb", "4c", 0, 0.5, 0], ["Sb", "4e", 0, 0, 0.2373]], "relaxed_in": "r²SCAN", "before_relaxation": {"source": "a calculated one from the Open Quantum Materials Database", "space_group": "I-42m", "cell": {"a": 5.794, "c": 11.582}, "sites": [["Li", "2a", 0, 0, 0], ["V", "2b", 0, 0, 0.5], ["V", "4d", 0, 0.5, 0.25], ["Co", "8i", 0.2325, 0.2325, 0.3693], ["Sb", "4c", 0, 0.5, 0], ["Sb", "4e", 0, 0, 0.2369]]}}, "notes_on_the_results": {"notes": ["With a gap as narrow as this crystal's, r²SCAN can put the wrong valley lowest, as it does in Ge.", "The formation energy is relative to bcc Li, bcc V, ferromagnetic fcc Co (lower in r²SCAN than its usual form) and rhombohedral Sb.", "The relaxed crystal is itself among the listed phases, one from OQMD.", "No moments survive from a start with parallel spins.", "The band gap is indirect, from the zone-boundary point k = (0.5, 0.5, 0) to the zone-boundary point k = (0, 0, 1). The least direct gap lies at a point near k = (0.36, 0.3, 1). Here k is in the reciprocal axes of the conventional cell.", "Without spin–orbit coupling, a narrow gap in r²SCAN of a compound of Sb, Te, Hg or Tl can be too wide as well as too narrow."]}, "run_times": {"relaxation_and_ground_state": ["The learned potential PET-OMat, first guess at the structure, which DFT may not use (12 atoms): 8 s on 4 vCPUs (AMD EPYC).", "r²SCAN single point, 4 runs (12 atoms): from 13 s (75 k-points) to 37 s (75 k-points, spin-polarised) on 4 vCPUs (Intel Xeon), summing to 89 s.", "r²SCAN relaxation (12 atoms, 5×5×5 k-mesh, 5 steps): 21 s on 4 vCPUs (Intel Xeon).", "r²SCAN single point with band energies, 3 runs (12 atoms, 147 k-points): from 20 s (bands at 14 k-points) to 40 s (bands at 70 k-points) on 4 vCPUs (Intel Xeon), summing to 84 s.", "r²SCAN+SOC single point with band energies (12 atoms, 75 k-points, bands at 10 k-points): 18 s on 16 vCPUs (Intel Xeon).", "Together these used 18 vCPU-minutes."]}}